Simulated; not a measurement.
{"formula": "LaAu2Ge2", "space_group": "I4/mmm", "property": "the elastic constants, and the bulk, shear and Young's moduli, in a hybrid", "method": {"name": "small strains in a hybrid, starting from the crystal as relaxed in PBE0", "program": "dft", "run_in": "PBE0", "as_run": ["The DFT code strained the relaxed crystal in PBE0. Its stresses are corrected for a coarse k-mesh by runs of r²SCAN. r²SCAN has next to no gap there, so a second coarse mesh checks that correction. With unscreened exchange a metal's shear constants may be further off."], "in_general": "The crystal is strained slightly along each independent direction, in the hybrid that relaxed it and its own magnetic order. Each cell's atoms are relaxed on a coarse k-mesh, and r²SCAN's change of stress on a fine one corrects for that, except in a magnetic or correlated insulator, or where a strain nearly closes r²SCAN's gap. The moduli are Hill's means at 0 K. The DFT code relaxes the crystal and each strained cell's atoms, and gives the stresses. Our own scripts combine them and fit the constants.", "caveats": ["Those differ slightly, which adds to the error of any difference between the runs, and can by itself fail a check."]}, "caution": "Some of these results are doubtful; see the notes after them.", "values": {"bulk_modulus_in_GPa": 99, "shear_modulus_in_GPa": 44, "Young's_modulus_in_GPa": 116}, "structure": {"cell": {"a": 4.472, "c": 10.449}, "sites": [["La", "2a", 0, 0, 0], ["Au", "4d", 0, 0.5, 0.25], ["Ge", "4e", 0, 0, 0.3817]], "relaxed_in": "PBE0", "starting_structure": "a calculated one from the Alexandria database"}, "notes_on_the_results": {"notes": ["The DFT code strained the relaxed crystal in PBE0. Its stresses are corrected for a coarse k-mesh by runs of r²SCAN. r²SCAN has next to no gap there, so a second coarse mesh checks that correction. With unscreened exchange a metal's shear constants may be further off.", "Elastic constants in GPa (atoms relaxed under strains of about 2%, x along a and y in the plane of a and b): C₁₁ = 160, C₁₂ = 44.4, C₁₃ = 83.7, C₃₃ = 160, C₄₄ = 59.1, C₆₆ = 27.4.", "A polycrystal, by Hill's mean: bulk modulus 99.5 GPa, shear modulus 44.3 GPa, Young's modulus 116 GPa, Poisson's ratio 0.31.", "With 243 k-points on the coarse mesh in place of 147, the bulk and shear moduli are 99.2 and 45.0 GPa, and single strains' stiffnesses move by up to 15%.", "Held at PBE0's lattice and not its own, and with its atoms relaxed, r²SCAN gives a bulk modulus of 102 GPa and a shear modulus of 37.3 GPa."], "on_the_method": {"caveats": ["With 243 k-points on the coarse mesh in place of 147, the bulk and shear moduli are 99.2 and 45.0 GPa, and single strains' stiffnesses move by up to 15%."]}}, "run_times": {"this_calculation": ["r²SCAN relaxation in a fixed cell for the elastic constants, 5 runs (5 atoms, 15×15×15 k-mesh): from 21 s (3 steps) to 91 s (5 steps) on 16 vCPUs (AMD EPYC), summing to 4.4 min.", "PBE0 relaxation in a fixed cell for the elastic constants, 4 runs (5 atoms, 147 k-points): from 68 s (3 steps) to 8.0 min (5 steps) on 16 vCPUs (AMD EPYC), summing to 15 min.", "r²SCAN single point for the elastic constants, 8 runs (5 atoms): from 7 s (147 k-points) to 10 s (243 k-points) on 4 vCPUs (AMD EPYC), summing to 70 s.", "r²SCAN single point for the elastic constants, 4 runs (5 atoms, 15×15×15 k-mesh): 10 to 68 s each on 16 vCPUs, summing to 2.0 min.", "PBE0 single point for the elastic constants, 4 runs (5 atoms, 243 k-points): 83 s to 2.6 min each on 16 vCPUs, summing to 7.2 min.", "Together these used 7.8 vCPU-hours."]}}